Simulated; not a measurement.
{"material": "amorphous Zr₆₈Si₃₂", "family": "amorphous metals", "design": {"base": "Zr", "second": "Si", "second_percent": 32, "third": null, "third_percent": 0, "fourth": null, "fourth_percent": 0}, "nominal_atomic_percent": {"Si": 32.0, "Zr": 68.0}, "method": "One cell of this glass, which learned potentials quenched from the melt and DFT then relaxed. One cell's values scatter about the glass's. So fast a quench leaves more disorder than a real glass has, and the composition may really crystallise or unmix. VASP then calculated the cells in r²SCAN at one k-point, without spin. A cell counts as relaxed if no force is over 0.15 eV/Å. For the moduli, our DFT code relaxed the atoms of this cell further, to a tolerance of 0.01 eV/Å, in r²SCAN at one k-point, at VASP's volume and with spin treated as in VASP. No atom moved by more than 0.05 Å. Our DFT code then relaxed the atoms again under each of six strains, at ±1%. A cell gives no moduli if an atom then moves by over 0.15 Å. One k-point is coarse for a metal, so a finer mesh could move the moduli either way. The moduli are Voigt's averages, an upper bound. Neighbours are counted within the mean of their solid-angle shells, and their means are over the atoms. The mean bond length averages each kind of bond's median. The formation energy is from the elements' crystals and molecules, whose runs had their own cutoff and k-meshes, with no correction.", "check_against_measurements": {"summary": "Against measurements on amorphous metals, this method's mean error, and its root-mean-square error in a change, were: density 3% high and 9% (31 cases); Young's modulus 9% low and 17% (58 cases, and 2 with no value). Over amorphous materials of all sorts, they were 1% high and 2% for 50 bond lengths, and 1% high and 13% for 53 coordination numbers. No formation energy or thermal conductivity was compared. Magnetisations were compared almost only for alloys rich in Fe, Co and Ni. The spins start parallel, so a dilute alloy can keep a moment here and really be no ferromagnet, as Co₄₅Y₅₅ did, with 0.12 T. Moduli for which DFT relaxed the atoms under strain, as here, weren't compared with measurements. In those that were, a learned potential proposed how the atoms shift, which relaxes them less fully, and so gives stiffer values. So this record's method is probably further below measured moduli, on average, than that comparison shows.", "properties": {"density": {"bar": "missed, with an error in a change of 9%, against a bar of 5.5% and 80% for predicting no change", "least_change_taken_as_resolved": "10%"}, "Young's modulus": {"bar": "unchecked", "least_change_taken_as_resolved": "22%"}}}, "atoms_in_the_cell": {"Si": 32, "Zr": 68}, "density_g_per_cm3": 5.877, "youngs_modulus_gpa": 121.565, "mean_coordination": 11.96, "mean_bond_length_angstrom": 3.078, "formation_energy_ev_per_atom": -0.53, "bulk_modulus_gpa": 113.642, "shear_modulus_gpa": 45.988, "failures": [], "structure_from_the_learned_potential": {"cubic_cell_side_angstrom": 12.621, "positions_angstrom": {"Si": [[8.773, 10.237, 9.278], [6.628, 3.838, 5.039], [3.325, 9.732, 3.606], [11.214, 11.391, 5.886], [10.367, 1.977, 8.717], [6.673, 8.859, 9.138], [5.402, 3.611, 10.233], [11.519, 8.259, 0.914], [8.999, 1.269, 4.884], [1.876, 0.82, 3.898], [1.818, 1.348, 9.343], [7.196, 0.428, 11.002], [9.459, 6.925, 12.447], [3.787, 7.525, 11.889], [10.758, 9.423, 2.982], [0.945, 6.501, 4.128], [4.61, 2.494, 4.682], [2.728, 4.13, 1.424], [11.278, 1.041, 12.504], [2.957, 11.605, 11.67], [4.268, 12.063, 7.023], [11.803, 3.674, 3.039], [0.331, 9.226, 9.996], [5.95, 7.126, 2.002], [8.421, 2.664, 1.338], [6.532, 11.164, 5.969], [7.762, 5.114, 8.412], [6.746, 11.112, 2.241], [9.039, 8.482, 4.358], [0.57, 5.18, 9.354], [1.126, 9.164, 7.492], [3.946, 6.355, 7.49]], "Zr": [[1.609, 5.406, 6.704], [4.357, 5.615, 4.942], [11.897, 6.654, 11.182], [8.877, 11.287, 4.043], [8.905, 3.35, 6.61], [0.38, 12.029, 11.049], [2.729, 1.613, 6.603], [0.402, 5.775, 1.583], [10.36, 1.274, 2.463], [6.066, 9.053, 4.191], [7.416, 10.375, 11.698], [2.897, 3.927, 9.271], [8.543, 12.556, 0.696], [7.852, 5.303, 1.271], [4.632, 9.528, 1.188], [6.74, 7.68, 11.921], [10.735, 4.13, 0.543], [6.498, 11.594, 8.758], [1.461, 8.972, 12.351], [2.406, 11.172, 8.859], [10.359, 4.655, 9.168], [6.544, 6.902, 6.81], [9.895, 12.423, 10.376], [6.166, 2.423, 12.548], [10.508, 6.579, 2.913], [12.242, 11.726, 3.49], [5.356, 4.334, 2.675], [8.936, 7.407, 9.489], [5.25, 12.357, 0.237], [7.826, 4.933, 11.093], [7.52, 6.281, 4.092], [11.221, 10.196, 8.26], [12.403, 0.242, 7.981], [6.37, 1.223, 6.382], [0.705, 2.04, 1.505], [1.905, 3.762, 4.038], [9.479, 6.556, 6.454], [4.625, 12.056, 4.123], [11.81, 8.633, 5.402], [0.844, 8.926, 2.815], [10.486, 9.432, 11.306], [11.504, 11.112, 0.935], [2.176, 11.714, 1.687], [9.137, 12.514, 7.239], [9.117, 3.806, 3.675], [7.617, 2.276, 9.086], [3.181, 6.873, 2.229], [4.604, 1.08, 9.472], [11.902, 7.203, 8.113], [5.348, 3.9, 7.446], [2.314, 7.425, 9.396], [4.862, 5.09, 12.49], [2.922, 1.987, 11.884], [8.347, 9.378, 6.781], [0.034, 3.133, 7.588], [1.928, 5.354, 11.794], [3.826, 1.771, 2.119], [6.86, 1.41, 3.118], [9.283, 2.483, 11.433], [4.579, 9.735, 10.59], [12.504, 2.773, 10.723], [11.583, 4.998, 5.4], [1.696, 11.147, 5.571], [2.583, 7.992, 5.574], [8.333, 8.798, 1.717], [5.385, 6.412, 9.697], [4.654, 9.314, 7.332], [11.884, 1.638, 5.091]]}}, "structure_relaxed_by_dft": {"cubic_cell_side_angstrom": 12.613, "positions_angstrom": {"Si": [[8.735, 10.239, 9.305], [6.688, 3.81, 5.061], [3.295, 9.736, 3.558], [11.215, 11.41, 5.842], [10.396, 1.963, 8.756], [6.602, 8.865, 9.229], [5.328, 3.632, 10.307], [11.525, 8.214, 0.905], [9.003, 1.199, 4.886], [1.904, 0.759, 3.841], [1.849, 1.352, 9.34], [7.223, 0.43, 11.015], [9.432, 6.941, 12.503], [3.745, 7.544, 11.853], [10.719, 9.38, 2.977], [1.02, 6.487, 4.157], [4.636, 2.499, 4.692], [2.724, 4.172, 1.457], [11.306, 1.025, 12.482], [3.02, 12.099, 11.32], [4.343, 12.096, 7.011], [11.841, 3.628, 3.018], [0.33, 9.246, 9.959], [5.971, 7.09, 2.038], [8.513, 2.608, 1.332], [6.486, 11.157, 5.989], [7.755, 5.124, 8.37], [6.752, 11.126, 2.252], [8.996, 8.443, 4.391], [0.536, 5.178, 9.327], [1.015, 9.132, 7.461], [3.895, 6.361, 7.55]], "Zr": [[1.544, 5.472, 6.714], [4.34, 5.514, 5.026], [11.863, 6.632, 11.177], [8.9, 11.234, 4.071], [8.989, 3.249, 6.627], [0.393, 11.986, 10.942], [2.751, 1.595, 6.545], [0.393, 5.758, 1.594], [10.441, 1.267, 2.494], [6.023, 9.024, 4.222], [7.4, 10.365, 11.73], [2.874, 3.947, 9.22], [8.612, 12.547, 0.702], [7.854, 5.237, 1.288], [4.716, 9.444, 1.23], [6.714, 7.704, 11.921], [10.744, 4.137, 0.523], [6.483, 11.586, 8.783], [1.389, 8.833, 12.387], [2.397, 11.135, 8.684], [10.35, 4.661, 9.096], [6.448, 6.937, 6.777], [9.936, 12.38, 10.398], [6.241, 2.451, 12.552], [10.473, 6.553, 2.895], [12.236, 11.658, 3.438], [5.255, 4.376, 2.751], [8.882, 7.415, 9.512], [5.245, 12.349, 0.243], [7.818, 4.99, 11.098], [7.526, 6.235, 4.158], [11.164, 10.226, 8.236], [12.388, 0.271, 7.976], [6.4, 1.241, 6.398], [0.759, 1.998, 1.465], [1.926, 3.735, 4.053], [9.442, 6.484, 6.464], [4.637, 12.041, 4.089], [11.743, 8.578, 5.397], [0.819, 8.901, 2.799], [10.486, 9.405, 11.281], [11.528, 11.085, 0.875], [2.254, 11.683, 1.503], [9.113, 12.488, 7.273], [9.148, 3.775, 3.68], [7.61, 2.324, 9.116], [3.178, 6.879, 2.285], [4.633, 1.09, 9.449], [11.814, 7.235, 8.168], [5.38, 3.88, 7.473], [2.27, 7.424, 9.407], [4.859, 5.146, 12.554], [2.965, 2.213, 11.846], [8.264, 9.325, 6.846], [0.051, 3.096, 7.508], [1.907, 5.334, 11.769], [3.865, 1.765, 2.091], [6.858, 1.419, 3.093], [9.277, 2.508, 11.382], [4.459, 9.861, 10.669], [12.483, 2.768, 10.684], [11.596, 4.971, 5.361], [1.658, 11.1, 5.538], [2.633, 8.045, 5.6], [8.278, 8.76, 1.75], [5.34, 6.437, 9.736], [4.667, 9.321, 7.389], [11.906, 1.594, 5.048]]}}, "run_times": ["tight r²SCAN relaxation in our DFT code, 6 runs (100 atoms): 20 to 70 s each on 16 vCPUs (AMD EPYC).", "r²SCAN relaxations in our DFT code at a strain of each sign, 30 runs (100 atoms): 38 to 180 s each on 16 vCPUs (AMD EPYC, Intel Xeon)."]}